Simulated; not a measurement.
{"formula": "HfTa2Nb3", "space_group": "P4/mmm", "property": "electric field gradients and quadrupole couplings", "method": {"name": "r²SCAN", "program": "dft", "known_error": "In our tests on 74 crystals, 83 quadrupole couplings of various elements lay typically 10% from the measured ones, and within 25% four times in five, though small ones can be far off."}, "notes": ["The gradients are for atoms at rest. Vzz is the tensor's principal value of largest size. A coupling is the size of eQVzz/h, for the isotope's tabulated quadrupole moment Q (Stone, IAEA, INDC(NDS)-0833, 2021). A site's number counts its element's sites in the structure's order.", "Spin–orbit coupling is left out, which can move the gradients at and beside Hf and Ta. In our tests it moved some heavy elements' by next to nothing, and Bi's in Bi₂Se₃ by over half."], "caution": "Some of these results are doubtful; see the notes after them.", "values": {"sites": {"Hf": {"Vzz_1e21_V_per_m2": -5.65, "asymmetry": 0.0, "isotope": "177Hf", "quadrupole_coupling_size_MHz": 460, "highest_NQR_line_MHz": 98.7}, "Ta": {"Vzz_1e21_V_per_m2": 3.72, "asymmetry": 0.0, "isotope": "181Ta", "quadrupole_coupling_size_MHz": 285, "highest_NQR_line_MHz": 61.0}, "Nb1": {"Vzz_1e21_V_per_m2": -2.59, "asymmetry": 0.0, "Vzz_axis": "along c (towards a neighbouring Nb)", "isotope": "93Nb", "quadrupole_coupling_size_MHz": 20.0, "highest_NQR_line_MHz": 3.33}, "Nb2": {"Vzz_1e21_V_per_m2": 2.13, "asymmetry": 0.0, "Vzz_axis": "along c", "isotope": "93Nb", "quadrupole_coupling_size_MHz": 16.5, "highest_NQR_line_MHz": 2.75}}}, "structure": {"cell": {"a": 3.335, "c": 10.084}, "sites": [["Hf", "1a", 0, 0, 0], ["Ta", "2g", 0, 0, 0.3364], ["Nb", "1d", 0.5, 0.5, 0.5], ["Nb", "2h", 0.5, 0.5, 0.1825]], "relaxed_in": "r²SCAN", "starting_structure": "a calculated one from the Alexandria database"}, "ground_state": {"method": "r²SCAN", "program": "dft", "energy_above_hull_meV_per_atom": 52, "magnetic_order": "none"}, "notes_on_the_results": {"notes": ["By Löwdin's projections, Nb1's d orbitals hold 4.39 electrons, and dxy + dx²−y² − (dxz + dyz)/2 − dz² is +0.02, with z along the axis of Vzz; Nb2's d orbitals hold 4.42 electrons, and dxy + dx²−y² − (dxz + dyz)/2 − dz² is 0.00, with z along the axis of Vzz. These counts move charge from anions to cations, so they compare only between sites with like neighbours, and to about 0.03 electron. A positive imbalance makes Vzz more positive, but uneven p orbitals, which aren't counted, often outweigh it.", "At Hf and Ta, a coarser mesh of k-points may change the gradient by up to a quarter, or by 0.04 × 10²¹ V/m² where it is small."]}, "run_times": {"this_property": ["r²SCAN single point with electric field gradients (6 atoms, 3,468 k-points): 9 s on 16 vCPUs (AMD EPYC).", "r²SCAN single point with electric field gradients (6 atoms, 1,600 k-points): 24 s on 4 vCPUs (AMD EPYC).", "r²SCAN single point (6 atoms, 768 k-points): 13 s on 4 vCPUs (AMD EPYC).", "Together these used 4.9 vCPU-minutes."]}}